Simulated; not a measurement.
{"formula": "C12H8Cl2CoN4S2", "space_group": "P-1", "property": "Bader charges", "method": {"name": "r²SCAN+rVV10, with Bader's analysis of the density", "program": "our DFT code", "known_error": "In our tests on over 100 crystals, our DFT code's and VASP's mean charges of an element differed by 0.01 e in the median, and by about 0.3 e at most, in perchlorates, where our DFT code's match a calculation with all the electrons."}, "notes": ["Sites are numbered by element in the order of the structure's list, and are given only where an element's atoms differ by 0.05 e or more.", "A Bader charge is not an oxidation state: in a salt it's usually smaller, and in an alloy it also counts how the atoms share the space.", "Our own script averages the atoms' charges, and gives any maximum of the density on a bond between two like atoms of a non-metal or metalloid to those atoms.", "The remaining notes are on the crystal's structure and ground state.", "Without a U, the gap in r²SCAN+rVV10 of a compound with moments on an open d shell can be several times too narrow.", "r²SCAN+rVV10 can choose the wrong magnetic order, or give one to a crystal that really has none."], "caution": "The crystal's structure or ground state is in some doubt; see the notes after the results.", "values": {"mean_charges_e": {"Co": 1.25, "C": 0.29, "N": -1.37, "H": 0.1, "S": 0.2, "Cl": -0.22}, "charges_of_unlike_sites_e": {"Co1": 1.3, "Co2": 1.19, "C1": 0.57, "C2": 0.04, "C3": 0.52, "C4": 0.03, "C5": 0.56, "C6": 0.03, "C7": 0.04, "C8": 0.01, "C9": 0.54, "C10": 0.03, "C11": 0.54, "C12": 0.54, "N1": -1.44, "N2": -1.33, "N3": -1.3, "N4": -1.41, "S1": 0.22, "S2": 0.17}, "mean_basin_volumes_Å3": {"Co": 9.5, "C": 10.3, "N": 15.0, "H": 6.0, "S": 27.3, "Cl": 30.6}}, "structure": {"cell": {"a": 7.983, "b": 9.184, "c": 10.438, "alpha": 72.77, "beta": 83.65, "gamma": 81.29}, "sites": [["Co", "1a", 0, 0, 0], ["Co", "1e", 0.5, 0.5, 0], ["C", "2i", 0.0121, 0.8648, 0.7622], ["C", "2i", 0.0355, 0.1608, 0.3521], ["C", "2i", 0.1121, 0.6454, 0.0971], ["C", "2i", 0.1932, 0.0921, 0.3969], ["C", "2i", 0.2364, 0.979, 0.217], ["C", "2i", 0.2412, 0.4274, 0.6978], ["C", "2i", 0.2853, 0.5419, 0.5838], ["C", "2i", 0.2979, 1.0019, 0.3275], ["C", "2i", 0.3075, 0.4188, 0.8175], ["C", "2i", 0.3932, 0.6429, 0.5931], ["C", "2i", 0.396, 0.8436, 0.9294], ["C", "2i", 0.4532, 0.6261, 0.7164], ["N", "2i", 0.0542, 0.7746, 0.0808], ["N", "2i", 0.0845, 0.0444, 0.1719], ["N", "2i", 0.4118, 0.516, 0.8279], ["N", "2i", 0.4554, 0.7144, 0.9624], ["H", "2i", 0.0469, 0.7667, 0.5963], ["H", "2i", 0.1329, 0.8111, 0.8028], ["H", "2i", 0.1561, 0.3471, 0.6958], ["H", "2i", 0.2751, 0.3319, 0.9088], ["H", "2i", 0.3124, 0.9064, 0.1619], ["H", "2i", 0.4244, 0.952, 0.3566], ["H", "2i", 0.4319, 0.7322, 0.5061], ["H", "2i", 0.4616, 0.2981, 0.273], ["S", "2i", 0.1914, 0.4672, 0.1208], ["S", "2i", 0.309, 0.0219, 0.8857], ["Cl", "2i", 0.2074, 0.5612, 0.4313], ["Cl", "2i", 0.2581, 0.1163, 0.541]], "relaxed_in": "r²SCAN+rVV10", "starting_structure": "a measured one from the Crystallography Open Database"}, "ground_state": {"method": "r²SCAN+rVV10", "program": "our DFT code", "energy_above_hull_meV_per_atom": 341, "magnetic_order": "ferrimagnetic", "kind_of_order_is_decided_in_this_method": false}, "notes_on_the_results": {"notes": ["The remaining notes are on the crystal's structure and ground state.", "Its volume ends 6% smaller than in the measured structure from which it began. The calculation leaves out thermal and zero-point expansion.", "An atom of Co has a shortest bond of 1.88 Å, against 2.05 in the starting structure. So it may have ended in a lower spin state than the real crystal's, and then the structure, moments and gap aren't the real one's.", "The magnetic order is undecided, since the lowest states are too close to rank with confidence."]}, "run_times": {"this_property": ["Our DFT code, r²SCAN+rVV10 single point with Bader charges, with its SCF unconverged (58 atoms, 64 k-points, spin-polarised): 10 min on 16 vCPUs (AMD EPYC).", "Our DFT code, r²SCAN+rVV10 single point with Bader charges (58 atoms, 64 k-points, spin-polarised): 6.9 min on 32 vCPUs (AMD EPYC).", "Together these used 6.3 vCPU-hours."]}}